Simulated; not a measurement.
{"formula": "GdBi2O4F", "space_group": "P4/mmm", "property": "band gap", "method": {"name": "HSE06, without phonons or spin–orbit coupling, but for the values that name the coupling", "program": "dft", "known_error": "In our tests on 150 semiconductors to which it gave 1 to 4 eV, HSE06 missed the measured gap by 0.3 eV on average, and was up to about 1 eV too narrow in ionic ones."}, "notes": ["Whether the gap is direct is judged in the zone of the magnetic cell, which is twice as large as the crystal's primitive cell and folds its bands.", "That is with the moments along c, and is only an estimate, since a magnet's band edges may be other states in the two methods.", "The remaining notes are on the crystal's structure and ground state.", "r²SCAN can choose the wrong magnetic order, or give one to a crystal that really has none."], "values": {"band_gap_eV": 2.24, "gap_type": "indirect", "least_direct_gap_eV": 2.47, "band_gap_with_spin_orbit_eV": 2.13}, "structure": {"cell": {"a": 3.827, "c": 8.59}, "sites": [["Gd", "1a", 0, 0, 0], ["Bi", "2h", 0.5, 0.5, 0.2962], ["O", "4i", 0, 0.5, 0.1662], ["F", "1b", 0, 0, 0.5]], "relaxed_in": "r²SCAN", "starting_structure": "a calculated one from the Open Quantum Materials Database"}, "ground_state": {"method": "r²SCAN", "program": "dft", "energy_above_hull_meV_per_atom": 40, "band_gap_eV": 1.49, "band_gap_with_spin_orbit_eV": 1.38, "magnetic_order": "antiferromagnetic"}, "notes_on_the_results": {"notes": ["The gap with spin–orbit coupling is HSE06's, less the 0.11 eV that the coupling takes from the gap in r²SCAN on this structure."]}, "run_times": {"this_property": ["HSE06 single point with band energies (16 atoms, 32 k-points, bands at 3 k-points, spin-polarised): 40 s on 16 vCPUs (Intel Xeon)."]}}